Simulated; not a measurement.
{"property": "hyperfine couplings of a paramagnetic defect, as ESR and ENDOR would see them", "host": "4H-SiC", "formula": "SiC", "defect": "F on a site of C next to N on a site of C", "symbol": "F_C–N_C", "charge": 1, "spin_S": "1/2", "lies_on": "the hexagonal site of C and the quasi-cubic site of C", "method": "Every coupling is calculated by DFT, and not measured, in the plane-wave PAW program VASP 6.6.1 (a patched build), with the tensors as in Szász, Hornos, Marsman and Gali (Phys. Rev. B 88, 075202). Each is under its method's name: the screened hybrid HSE06; DD-PBE0, an unscreened hybrid with a share of 1/ε∞ = 0.151 of exact exchange (with ε∞ from r²SCAN in our DFT code); the meta-GGA r²SCAN; or the GGA PBEsol. With less exact exchange a trapped carrier tends to spread further. The cell has 160 sites, on r²SCAN's lattice from our DFT code, with the Γ point alone, a cutoff of 400 eV and the PAW files C, F, N and Si_GW. The starting structure and the spin came from an earlier search over sites, shapes and spins, in r²SCAN and HSE06 in our DFT code. HSE06 relaxed it at that spin, aiming at forces under 0.05 eV/Å. Each method was then made self-consistent at that one structure and spin, from HSE06's orbitals. To show the one k-point's error, which is probably smaller in the hybrids, PBEsol was also run on a 2×2×2 Monkhorst–Pack mesh. The contact term includes VASP's perturbative term for the core's polarisation at C, F and N, which VASP finds with a GGA's potential in every method. It leaves out the frozen core's polarisation at Si. The calculation is scalar-relativistic, with no spin–orbit coupling, and so has no g shift and no orbital term. It has no vibrations either. Nuclear spins, moments and abundances are from EasySpin's table, after Stone (IAEA INDC(NDS)-0658 and 0650).", "lab_check": "For nuclei other than transition-metal guests' own, the method passed its check against 73 measured couplings of 45 centres: HSE06's median error in a coupling's size was 7%, with 65 within 30%. DD-PBE0's was 7%, r²SCAN's 10% and PBEsol's 19%. HSE06's median error in 16 measured quadrupole couplings' sizes was 8%, and 58 of 71 centres had the point group of their source's model. Signs weren't checked, and many of the measured values were read from abstracts or from others' tables. Another 8 measured centres have no finished calculation.", "known_error": "In tests in HSE06 on a few centres, the largest coupling of the atom with the most spin changed by up to 7% in a cell twice as large (5 centres, in SiC, AlN, Si₃N₄ and HfO₂), by up to 3% with a higher cutoff and finer grids (9 centres), and by under 1% when relaxed further (10). In the first two of those tests, weaker couplings changed by up to 11% and 6%. All of those were at the Γ point. For five more centres in smaller cells of InGaZnO₄, In₂O₃ and ZnO, three of them at a mean-value point, the higher cutoff and finer grids changed none by over 4%. In narrower gaps the spin reaches further, and the errors are larger: for Se⁺ in Si, in PBEsol, 512 sites on a mesh changed the nearest Si's coupling by about 20%, and a weaker one by over a factor of two. Each PAW file was tested on a few small radicals or free ions, against all-electron X2C in PySCF in the same functional, with the coupling's operator by our own code. Each isotope below has VASP's error in a for the worst test with s-like spin, and for the worst with pure p or d spin, whose a comes from polarisation alone, where there was such a test. Those errors are percentages of the all-electron HSE06 value, and a positive one lies on the side away from zero. With p or d spin, much of r²SCAN's and PBEsol's difference from HSE06 in a is this error in the core's treatment, so b and the atoms' spins compare the functionals more fairly. The field gradients weren't tested in that way. Quadrupole couplings of B, Zn, Ga, Ge and In may be somewhat off. Searching 61 defects again, with three times the random moves, found a lower state at 7 of their 183 stable charges (4%).", "definitions": "Couplings are for H = S·A·I, with the state's whole spin S, and include the sign of the isotope's magnetic moment. The isotropic part a is the contact term. The axial part b is half of the dipolar principal value of largest size, so an axial tensor has a + 2b along its axis and a − b across it. At g = 2, 28.0 MHz splits a line by 1 mT. Vzz is the electric field gradient's principal value of largest size, and η is |Vxx − Vyy|/|Vzz|. In the methods other than HSE06, b and Vzz are from the principal values whose axes lie nearest to HSE06's. An atom's spin is the net spin, in electrons, of all the space that is nearer to it than to any other atom, so a vacancy's is shared among its neighbours. The parts by angular momentum are those within its PAW sphere, which misses much of a diffuse orbital and can take in some of a neighbour's. Places are in Å from the defect's middle. They and the axes are in the Cartesian frame of the primitive cell below. A small v is a vacancy.", "notes": ["In the search this charge was never the lowest, at any Fermi level in the gap, so it would be seen only out of equilibrium, as after light or irradiation."], "structure_in_HSE06": {"in_words": "One F lies 0.92 Å from a 4-fold site of C, with 1 Si at 1.61 Å. One N lies on a 4-fold site of C, with 4 Si at 1.83 to 1.94 Å and 1 F at 2.37 Å. Those two atoms are 2.37 Å apart.", "atoms_as_element_x_y_z_spin": ["F -0.09 -0.73 0.93 0.05", "N 0.09 0.73 -0.93 0.00", "Si 0.07 -1.08 -0.63 0.00", "Si 0.10 0.73 -2.78 0.00", "Si 1.65 1.55 -0.14 0.00", "Si -1.47 1.57 -0.14 0.01", "Si -1.57 -0.20 2.53 0.39", "Si 1.63 -0.42 2.50 0.10", "Si 0.23 -2.73 2.50 0.06", "C -1.48 -1.99 -0.87 0.00"]}, "spin_on_all_atoms_by_element": {"HSE06": {"C": 0.25, "F": 0.05, "N": 0.0, "Si": 0.69}, "DD-PBE0": {"C": 0.26, "F": 0.05, "N": 0.0, "Si": 0.69}, "r²SCAN": {"C": 0.26, "F": 0.05, "N": 0.0, "Si": 0.69}, "PBEsol": {"C": 0.28, "F": 0.05, "N": 0.0, "Si": 0.67}, "PBEsol on the mesh": {"C": 0.28, "F": 0.05, "N": 0.0, "Si": 0.68}}, "isotopes": {"¹⁹F": {"I": "1/2", "γ/2π_MHz/T": 40.078, "natural_abundance_percent": 100.0, "tests_on_radicals": {"with s-like spin": {"all_electron_a_in_HSE06_MHz": 999, "VASP's_error_percent": {"HSE06": -1, "r²SCAN": 7, "PBEsol": 0}}, "with pure p spin": {"all_electron_a_in_HSE06_MHz": 153, "VASP's_error_percent": {"HSE06": 32, "r²SCAN": 205, "PBEsol": 59}}, "VASP's_error_in_b_in_HSE06_percent": 1}}, "¹⁴N": {"I": "1", "γ/2π_MHz/T": 3.078, "Q_barn": 0.02044, "natural_abundance_percent": 99.632, "tests_on_radicals": {"with s-like spin": {"all_electron_a_in_HSE06_MHz": 127, "VASP's_error_percent": {"HSE06": 2, "r²SCAN": 13, "PBEsol": 5}}, "with pure p spin": {"all_electron_a_in_HSE06_MHz": 26.2, "VASP's_error_percent": {"HSE06": 6, "r²SCAN": 67, "PBEsol": 22}}, "VASP's_error_in_b_in_HSE06_percent": 3}}, "²⁹Si": {"I": "1/2", "γ/2π_MHz/T": -8.465, "natural_abundance_percent": 4.6832, "tests_on_radicals": {"with s-like spin": {"all_electron_a_in_HSE06_MHz": -416, "VASP's_error_percent": {"HSE06": 1, "r²SCAN": -5, "PBEsol": 2}}, "with pure p spin": {"all_electron_a_in_HSE06_MHz": -145, "VASP's_error_percent": {"HSE06": 3, "r²SCAN": -15, "PBEsol": 8}}, "VASP's_error_in_b_in_HSE06_percent": -1}}, "¹³C": {"I": "1/2", "γ/2π_MHz/T": 10.708, "natural_abundance_percent": 1.07, "tests_on_radicals": {"with s-like spin": {"all_electron_a_in_HSE06_MHz": 288, "VASP's_error_percent": {"HSE06": 1, "r²SCAN": 9, "PBEsol": 5}}, "with pure p spin": {"all_electron_a_in_HSE06_MHz": 83.2, "VASP's_error_percent": {"HSE06": 5, "r²SCAN": 40, "PBEsol": 19}}, "VASP's_error_in_b_in_HSE06_percent": 3}}}, "about_the_shells": "No symmetry was imposed on the runs. The approximate point group has those of the crystal's operations that keep the nearby atoms within 0.07 Å (0.2 Å in a flexible network, if its bonds match), and the main spins and their couplings within 15%, in HSE06 or on a mesh if one was run. Spins and tensors are averaged over it, since the supercell and its k-point often have less symmetry than the defect. Where they split like nuclei by more than that, the group found is too low. A shell is the nuclei of one element that lie about as far from the defect's middle and whose principal values match within about 5% of the largest, by symmetry or by chance. Its values are their mean, and its place, neighbours and axis are those of one of them. Only the defect's own atoms, those with the most spin and the most strongly coupled are given, and none that lies nearly as close to the defect's image in the next cell. The values are for one frozen structure, whose spin can be gathered on fewer atoms than ESR finds. A real centre that hops or tunnels between like distortions shows their average, and one on another of the host's sites may differ.", "approximate_point_group": "C1", "shells": [{"nucleus": "¹⁹F", "count": 1, "role": "the defect's own", "place_Å": "-0.09 -0.73 0.93", "from_the_nearest_atom_with_the_most_spin_Å": 2.24, "neighbours": "1 Si at 1.61 Å", "spin_on_each_atom": {"HSE06": 0.053, "DD-PBE0": 0.051, "r²SCAN": 0.051, "PBEsol": 0.047, "PBEsol on the mesh": 0.046}, "spin_in_its_sphere_in_HSE06": {"s": 0.002, "p": 0.017}, "isotropic_a_MHz": {"HSE06": 233, "DD-PBE0": 215, "r²SCAN": 270, "PBEsol": 162, "PBEsol on the mesh": 186}, "core's_part_of_a_in_HSE06_MHz": -25.8, "axial_b_MHz": {"HSE06": 45.7, "DD-PBE0": 44.0, "r²SCAN": 45.4, "PBEsol": 38.6, "PBEsol on the mesh": 36.7}, "principal_values_in_HSE06_MHz": [325, 193, 182], "axis_of_b_in_HSE06": "0.84 -0.10 -0.53"}, {"nucleus": "¹⁴N", "count": 1, "role": "the defect's own", "place_Å": "0.09 0.73 -0.93", "from_the_nearest_atom_with_the_most_spin_Å": 3.95, "neighbours": "4 Si at 1.83 to 1.94 Å", "spin_on_each_atom": {"HSE06": 0.002, "DD-PBE0": 0.002, "r²SCAN": 0.002, "PBEsol": 0.003, "PBEsol on the mesh": 0.004}, "spin_in_its_sphere_in_HSE06": {"p": 0.001}, "isotropic_a_MHz": {"HSE06": 0.11, "DD-PBE0": 0.1, "r²SCAN": 0.18, "PBEsol": -0.02, "PBEsol on the mesh": 1.1}, "core's_part_of_a_in_HSE06_MHz": -0.09, "axial_b_MHz": {"HSE06": 0.09, "DD-PBE0": 0.1, "r²SCAN": 0.1, "PBEsol": 0.11, "PBEsol on the mesh": 0.12}, "principal_values_in_HSE06_MHz": [0.29, 0.1, -0.07], "quadrupole_coupling_eQVzz/h_MHz": {"HSE06": -1.1, "DD-PBE0": -1.08, "r²SCAN": -1.12, "PBEsol": -1.04, "PBEsol on the mesh": -1.06}, "η_in_HSE06": 0.62}, {"nucleus": "²⁹Si", "count": 1, "role": "the one with the most spin in HSE06", "place_Å": "-1.57 -0.20 2.53", "neighbours": "3 C at 1.86 to 1.90 Å", "spin_on_each_atom": {"HSE06": 0.39, "DD-PBE0": 0.373, "r²SCAN": 0.394, "PBEsol": 0.321, "PBEsol on the mesh": 0.313}, "spin_in_its_sphere_in_HSE06": {"s": 0.046, "p": 0.16, "d": 0.004}, "isotropic_a_MHz": {"HSE06": -409, "DD-PBE0": -380, "r²SCAN": -446, "PBEsol": -316, "PBEsol on the mesh": -318}, "axial_b_MHz": {"HSE06": -53.2, "DD-PBE0": -51.2, "r²SCAN": -53.2, "PBEsol": -44.5, "PBEsol on the mesh": -43.0}, "principal_values_in_HSE06_MHz": [-515, -357, -354], "axis_of_b_in_HSE06": "0.81 -0.54 -0.24"}, {"nucleus": "²⁹Si", "count": 1, "caution": "Some of these results are doubtful; see the notes after them.", "place_Å": "1.63 -0.42 2.50", "from_the_nearest_atom_with_the_most_spin_Å": 3.21, "neighbours": "3 C at 1.87 to 1.98 Å", "spin_on_each_atom": {"HSE06": 0.102, "DD-PBE0": 0.101, "r²SCAN": 0.102, "PBEsol": 0.1, "PBEsol on the mesh": 0.083}, "spin_in_its_sphere_in_HSE06": {"s": 0.013, "p": 0.026, "d": 0.009}, "isotropic_a_MHz": {"HSE06": -117, "DD-PBE0": -118, "r²SCAN": -126, "PBEsol": -121, "PBEsol on the mesh": -78.4}, "axial_b_MHz": {"HSE06": -10.4, "DD-PBE0": -10.3, "r²SCAN": -11.1, "PBEsol": -9.64, "PBEsol on the mesh": -7.26}, "principal_values_in_HSE06_MHz": [-138, -108, -105], "axis_of_b_in_HSE06": "0.49 0.85 0.21", "notes_on_the_results": {"caution": ["Between the one k-point and the mesh, PBEsol differs by over a third in this shell's largest hyperfine coupling, so every method is rough there."]}}, {"nucleus": "²⁹Si", "count": 1, "caution": "Some of these results are doubtful; see the notes after them.", "place_Å": "0.23 -2.73 2.50", "from_the_nearest_atom_with_the_most_spin_Å": 3.11, "neighbours": "3 C at 1.87 to 1.99 Å", "spin_on_each_atom": {"HSE06": 0.061, "DD-PBE0": 0.064, "r²SCAN": 0.057, "PBEsol": 0.071, "PBEsol on the mesh": 0.072}, "spin_in_its_sphere_in_HSE06": {"s": -0.005, "p": -0.003, "d": 0.016}, "isotropic_a_MHz": {"HSE06": 43.9, "DD-PBE0": 37.1, "r²SCAN": 48.6, "PBEsol": 16.5, "PBEsol on the mesh": -6.82}, "axial_b_MHz": {"HSE06": -4.83, "DD-PBE0": -4.6, "r²SCAN": -5.5, "PBEsol": -3.89, "PBEsol on the mesh": -4.29}, "principal_values_in_HSE06_MHz": [53.2, 44.3, 34.3], "notes_on_the_results": {"caution": ["Between the one k-point and the mesh, PBEsol differs by over a third in this shell's largest hyperfine coupling, so every method is rough there."]}}, {"nucleus": "¹³C", "count": 1, "place_Å": "-1.48 -0.19 4.39", "from_the_nearest_atom_with_the_most_spin_Å": 1.86, "neighbours": "4 Si at 1.86 to 1.90 Å", "spin_on_each_atom": {"HSE06": 0.055, "DD-PBE0": 0.054, "r²SCAN": 0.053, "PBEsol": 0.051, "PBEsol on the mesh": 0.051}, "spin_in_its_sphere_in_HSE06": {"s": 0.005, "p": 0.018}, "isotropic_a_MHz": {"HSE06": 32.7, "DD-PBE0": 31.0, "r²SCAN": 38.0, "PBEsol": 27.6, "PBEsol on the mesh": 24.5}, "core's_part_of_a_in_HSE06_MHz": -3.18, "axial_b_MHz": {"HSE06": 4.3, "DD-PBE0": 4.18, "r²SCAN": 4.36, "PBEsol": 3.71, "PBEsol on the mesh": 3.97}, "principal_values_in_HSE06_MHz": [41.3, 29.0, 27.7], "axis_of_b_in_HSE06": "-0.52 0.31 0.80"}, {"nucleus": "¹³C", "count": 1, "place_Å": "3.21 -1.13 1.75", "from_the_nearest_atom_with_the_most_spin_Å": 4.93, "neighbours": "4 Si at 1.88 Å", "spin_on_each_atom": {"HSE06": 0.033, "DD-PBE0": 0.034, "r²SCAN": 0.035, "PBEsol": 0.034, "PBEsol on the mesh": 0.031}, "spin_in_its_sphere_in_HSE06": {"s": 0.005, "p": 0.015}, "isotropic_a_MHz": {"HSE06": 32.0, "DD-PBE0": 31.9, "r²SCAN": 35.9, "PBEsol": 31.8, "PBEsol on the mesh": 30.5}, "core's_part_of_a_in_HSE06_MHz": -2.37, "axial_b_MHz": {"HSE06": 2.85, "DD-PBE0": 2.87, "r²SCAN": 3.01, "PBEsol": 2.87, "PBEsol on the mesh": 2.62}, "principal_values_in_HSE06_MHz": [37.7, 29.3, 29.0], "axis_of_b_in_HSE06": "0.96 -0.08 -0.27"}, {"nucleus": "¹³C", "count": 1, "place_Å": "1.66 -3.76 1.76", "from_the_nearest_atom_with_the_most_spin_Å": 4.87, "neighbours": "4 Si at 1.88 to 1.91 Å", "spin_on_each_atom": {"HSE06": 0.033, "DD-PBE0": 0.033, "r²SCAN": 0.034, "PBEsol": 0.034, "PBEsol on the mesh": 0.032}, "spin_in_its_sphere_in_HSE06": {"s": 0.004, "p": 0.018}, "isotropic_a_MHz": {"PBEsol": 24.1, "PBEsol on the mesh": 37.9}, "core's_part_of_a_in_HSE06_MHz": -3.28, "axial_b_MHz": {"HSE06": 3.46, "DD-PBE0": 3.48, "r²SCAN": 3.53, "PBEsol": 3.45, "PBEsol on the mesh": 2.61}, "principal_values_in_HSE06_MHz": [33.6, 23.3, 23.1], "axis_of_b_in_HSE06": "-0.65 0.67 0.34"}], "agreement_between_methods": {"about": "Each is against HSE06. The overlap is 1 − Σ|s − s′|/Σ(|s| + |s′|) over all atoms, and is 1 where their spins are the same. The counts and the mean are over the shells above that have a principal value of 5 MHz or more in HSE06, and the mean is of the changes' sizes, in the principal value whose axis lies nearest to that of HSE06's largest.", "DD-PBE0": {"overlap_of_the_atoms'_spins": 0.98, "shells_with_the_same_sign_of_a": "7 of 7", "same_strongest_shell": true, "mean_change_in_the_largest_principal_value_percent": 5}, "r²SCAN": {"overlap_of_the_atoms'_spins": 0.98, "shells_with_the_same_sign_of_a": "7 of 7", "same_strongest_shell": true, "mean_change_in_the_largest_principal_value_percent": 10}, "PBEsol": {"overlap_of_the_atoms'_spins": 0.92, "shells_with_the_same_sign_of_a": "7 of 7", "same_strongest_shell": true, "mean_change_in_the_largest_principal_value_percent": 19}}, "host_crystal": {"space_group": "P6_3mc", "primitive_cell_Å": ["3.0779 0.0000 0.0000", "-1.5390 2.6655 0.0000", "0.0000 0.0000 10.0772"], "supercell_matrix": [[0, 4, 0], [2, -1, -1], [-5, -2, 0]], "nearest_image_Å": 12.3}, "run_times": ["a rough start in PBEsol or PBEsol+U, an HSE06 relaxation, and the couplings in HSE06 and then in the three other methods, and in PBEsol on a mesh, in VASP (160 atoms): 3,704 s on 16 vCPUs (AMD EPYC)."]}